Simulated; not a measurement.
{"fragment": "SiClI2", "formula": "SiClI2", "face": "TaSi₂(10-12)", "about": "Part of a network of reactions for the thermal atomic layer deposition of TaSi2 on itself. The slab was cut from the crystal at rev-vdW-DF2's lattice (a = 4.800, c = 6.586 Å), and is 7.6 Å thick, with its lowest 52% of atoms held and Si outermost. In rev-vdW-DF2 it had the lowest surface energy of 24 endings of 6 low-index faces that aren't polar, each in its smallest cell, at chemical potentials midway between those of the film's equilibria with its two neighbouring solids. In rev-vdW-DF2's tests of this slab with Cl, CO and an adatom, a finer k-mesh than the energies' moved an energy of adsorption by up to 0.009 eV (0.6%), a wider cell (where the site was the same) by 0.01 eV (0.7%), and more held layers by 0.06 eV (3.8%), where the percentages are of those energies' mean size.", "method": "Plane-wave PAW DFT. rev-vdW-DF2 made the structures and vibrations, from starts that learned potentials proposed, and r²SCAN+rVV10, optB88-vdW and RPBE are single points on those structures. optB88-vdW is close kin to rev-vdW-DF2, so their agreement shows little, and RPBE has no dispersion, so it binds large fragments too weakly. A star marks what is adsorbed. Each fragment is alone in its cell on a clean face, where a film that grows is crowded and rough. Energies are electronic, with no zero-point energy unless they say so. The slab is Ta27Si60, with its lowest 45 atoms held, in a cell of 1.53 nm² by 25 Å, with a dipole correction. Its k-mesh is 2×2 shifted for structures and 3×3 shifted for energies, which are extrapolated from a Gaussian smearing of 0.2 eV. Each energy had a search for lower electronic states. rev-vdW-DF2's also tested for a magnet, and the other methods have spin only where it found one. Free molecules and solids were relaxed in rev-vdW-DF2 too, in cells and meshes of their own, and each method has one cutoff for them and the slab. Atoms count as bonded within 1.22 times the sum of their covalent radii plus 0.1 Å, and hollows of different stacking aren't told apart. Wavenumbers are with the slab held still, so by the reduced mass the stretch of a bond to one of its atoms is too low, by up to about half where that atom is much the lighter.", "search": "The learned potential PET-MAD relaxed 112 starts, which were made by docking it at random sites. It then tried 64 changes to the lowest. Another learned potential relaxed 144 more starts. DFT relaxed 5 of the proposed structures.", "known_errors": ["Against 9 binding energies of H, O and small molecules on Ru, Rh and Ir, derived from measurements, the mean absolute error was 0.33 eV (29% of the mean size) in rev-vdW-DF2, 0.49 (43%) in r²SCAN+rVV10, 0.33 (29%) in optB88-vdW and 0.29 (25%) in RPBE. In rev-vdW-DF2, all of them were too strong. RPBE's error is mostly that of NH₃ and two alkanes, which it binds too weakly or not at all. In rev-vdW-DF2, 7 differences between them of over 0.2 eV (0.61 on average) were 25% off, and 100% had the right sign. So rev-vdW-DF2 missed our pass mark (0.2 eV and 25%, with differences under 50% off and 85% right in sign). Trends between faces are barely tested. No measured case had a halogen, a precursor or a large ligand, or was on Mo or a compound.", "A random 75 early fragments were searched again, about three times as hard and from another seed. In rev-vdW-DF2 that found a state over 0.1 eV lower (3% of a mean formation energy) in 6 of them, by at most 0.8 eV. The larger ones among them had had about 50 to 65 starts on PET-MAD, where later ones have 112."], "first_starts_that_became_something_else_on_PET-MAD": {"SiClI* + I*": 35, "SiI* + Cl* + I*": 6, "SiI2* + Cl*": 4, "SiCl* + 2 I*": 4}, "formation_energy_eV": {"reaction": "HCl(g) + SiH4(g) + 2 HI(g) → SiClI2* + 3.5 H2(g)", "rev-vdW-DF2": -3.52, "r²SCAN+rVV10": -3.51, "optB88-vdW": -3.55, "RPBE": -2.17, "range": "1.38 eV, 43% of their mean size (0.04 eV without RPBE)", "signs": "agree"}, "in_rev-vdW-DF2": {"bonded": "Si to 1 Ta; I to 1 Si and 1 Ta", "bonds_to_the_slab_Å": {"Si2–Ta(s)": [2.56], "I3–Si(s)": [3.1], "I3–Ta(s)": [3.11]}, "own_bonds_Å": {"Cl1–Si2": 2.1, "Si2–I3": 2.71, "Si2–I4": 2.54}, "bader_charge_e": -0.45, "bader_charges_e": {"Cl1": -0.73, "Si2": 1.06, "I3": -0.36, "I4": -0.42}, "work_function_eV": {"clean": 4.94, "with_it": 5.04}, "d_band_centre_of_the_bonded_atoms_when_clean_eV": 0.62, "largest_move_of_a_slab_atom_Å": 0.15, "wavenumbers_cm-1": "20 27 38 54 73 77 95 114 159 226 332 475", "poses_and_their_eV_above_it_on_the_structures_mesh": [["Si to 1 Ta; I to 1 Si and 1 Ta", 0.0], ["Si to 1 Ta; I to 1 Si and 1 Ta", 0.02], ["Si to 1 Ta; I to 1 Si", 0.12], ["Cl to 1 Ta; Si to 1 Ta", 0.22]], "structure_Å": "Cl1 0.00 0.00 3.11; Si2 -1.50 -0.62 1.77; I3 -3.19 1.50 1.90; I4 -2.71 -2.37 3.16; Ta(s) -1.22 -0.91 -0.76; Ta(s) -2.63 2.00 -1.12; Si(s) -5.15 0.88 -0.42"}, "run_times": ["a search for a fragment's poses with the learned potential PET-MAD (91 atoms): 705 s on 16 vCPUs (AMD EPYC).", "relaxations with a learned potential, and not DFT (91 atoms): 16 s on one shared H100.", "rev-vdW-DF2 relaxation of a slab, 6 runs (87 to 91 atoms): 36 to 364 s each on 16 vCPUs (AMD EPYC).", "rev-vdW-DF2 single point on a slab, with a search for lower electronic states, 3 runs (87 to 91 atoms): 24 to 450 s each on 16 vCPUs (AMD EPYC).", "r²SCAN+rVV10 single point on a slab, with a search for lower electronic states, 2 runs (87 to 91 atoms): 135 to 202 s each on 16 vCPUs (AMD EPYC).", "optB88-vdW single point on a slab, with a search for lower electronic states, 2 runs (87 to 91 atoms): 43 to 146 s each on 16 vCPUs (AMD EPYC).", "RPBE single point on a slab, with a search for lower electronic states, 2 runs (87 to 91 atoms): 48 to 76 s each on 16 vCPUs (AMD EPYC).", "rev-vdW-DF2 force constants of an adsorbate by finite differences in the DFT code (91 atoms): 373 s on 16 vCPUs (AMD EPYC)."]}